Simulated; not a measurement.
{"material": "amorphous Hf₇₀Mg₃₀ oxynitride with 31% N", "family": "amorphous high-κ oxides", "design": {"base": "Hf", "second": "Mg", "second_percent": 30, "third": null, "third_percent": 0, "fourth": null, "fourth_percent": 0, "nitrogen": 31}, "nominal_atomic_percent": {"Hf": 28.32, "Mg": 12.14, "N": 18.46, "O": 41.09}, "method": "One cell of this glass, which learned potentials quenched from the melt and DFT then relaxed. One cell's values scatter about the glass's. Springs kept the hot anions from pairing. So fast a quench leaves more disorder than a real glass has, and the composition may really crystallise or unmix. VASP then calculated the cells in r²SCAN+rVV10 at one k-point, without spin. A cell counts as relaxed if no force is over 0.15 eV/Å. A learned potential proposes how the ions follow a strain or a field, and directions in which it slides are pinned. That can leave one cell's modulus a fifth too high. The moduli are Voigt's averages, an upper bound. Neighbours are counted within 1.32 times the cation's usual distance to its three nearest anions, and their means are over the cations. The mean bond length averages each kind of bond's median. The formation energy is from the elements' crystals and molecules, whose runs had their own cutoff and k-meshes, with no correction. The electrons' responses are plain r²SCAN's. The spectrum is of independent electrons on a finer mesh, with the empty bands raised by HSE06's shift. Tauc's line is fitted where α is 30,000 to 200,000 per cm, and no gap is given where it ends well below the cells' lowest transitions. The index is at 633 nm, from ε∞ in a finite field, with that spectrum's dispersion.", "check_against_measurements": {"summary": "Against measurements on dense films and bulk glasses of oxides and oxynitrides, this method's mean error, and its root-mean-square error in a change, were: density 1% low and 5% (45 cases); Young's modulus 18% low and 21% (29 cases); index 1% high and 3% (34 cases); dielectric constant κ 3% low and 37% (76 cases); Tauc gap 13% low and 23% (31 cases, and 1 with no value). Over amorphous materials of all sorts, they were 1% high and 2% for 50 bond lengths, and 1% high and 13% for 53 coordination numbers. No formation energy or thermal conductivity was compared.", "properties": {"density": {"bar": "met", "least_change_taken_as_resolved": "12%"}, "Young's modulus": {"bar": "missed, with an error in a change of 21% (23% among films), against a bar of 11% and 64% for predicting no change", "least_change_taken_as_resolved": "26%"}, "refractive index": {"bar": "missed, with an error in a change of 4.1% among films, against a bar of 3.5% and 19% for predicting no change", "least_change_taken_as_resolved": "7%"}, "dielectric constant κ": {"bar": "missed, with an error in a change of 37% (45% among films), against a bar of 15% and 90% for predicting no change", "least_change_taken_as_resolved": "57%"}, "Tauc gap": {"bar": "missed, with an error in a change of 23%, against a bar of 9% and 39% for predicting no change", "least_change_taken_as_resolved": "26%"}, "mean bond length": {"bar": "missed, with an error in a change of 2.7% among films, against a bar of 2% and 22% for predicting no change", "least_change_taken_as_resolved": "4%"}, "mean coordination number": {"bar": "missed, with an error in a change of 13% (15% among films), against a bar of 10% and 69% for predicting no change", "least_change_taken_as_resolved": "17%"}}}, "atoms_in_the_cell": {"Hf": 27, "Mg": 12, "N": 18, "O": 39}, "density_g_per_cm3": 8.33, "youngs_modulus_gpa": 150.198, "mean_coordination": 5.487, "mean_bond_length_angstrom": 2.104, "formation_energy_ev_per_atom": -2.861, "bulk_modulus_gpa": 141.865, "shear_modulus_gpa": 56.741, "failures": [], "structure_from_the_learned_potential": {"cubic_cell_side_angstrom": 10.608, "positions_angstrom": {"Hf": [[5.823, 5.893, 4.84], [2.749, 8.526, 8.71], [1.724, 9.94, 0.903], [5.551, 8.161, 10.12], [8.962, 4.276, 2.521], [10.011, 1.421, 0.392], [3.841, 2.819, 5.122], [6.491, 5.75, 7.841], [10.238, 1.294, 6.6], [7.357, 0.132, 8.182], [6.499, 6.174, 1.859], [7.417, 3.065, 10.193], [2.089, 1.863, 8.377], [1.003, 4.49, 0.456], [5.737, 8.515, 6.521], [4.753, 0.398, 0.496], [9.397, 1.294, 3.465], [7.61, 9.787, 1.176], [1.796, 2.066, 2.665], [3.428, 5.486, 7.972], [2.954, 10.403, 5.878], [8.44, 9.102, 4.86], [8.834, 6.27, 10.276], [0.566, 6.792, 2.975], [4.082, 3.507, 10.416], [0.905, 4.222, 5.406], [5.998, 0.099, 3.945]], "Mg": [[10.037, 9.263, 9.219], [0.185, 6.496, 7.937], [2.931, 7.282, 0.714], [4.095, 8.553, 2.953], [3.278, 5.357, 3.106], [0.708, 9.511, 3.82], [7.494, 3.3, 5.533], [8.937, 6.162, 5.08], [9.663, 3.893, 8.011], [6.181, 3.051, 2.597], [5.192, 2.669, 7.717], [2.824, 7.173, 5.5]], "N": [[0.37, 0.503, 2.276], [9.906, 7.887, 4.13], [7.433, 7.674, 0.705], [0.769, 2.851, 7.265], [6.422, 10.128, 10.021], [8.007, 2.829, 3.588], [4.811, 6.381, 6.63], [6.513, 7.753, 8.323], [5.573, 9.997, 2.088], [7.984, 10.284, 3.275], [3.765, 6.965, 9.431], [5.147, 4.441, 8.876], [1.864, 8.433, 2.263], [6.913, 7.699, 5.037], [10.563, 3.096, 1.651], [7.519, 4.671, 0.948], [3.633, 9.441, 10.435], [6.914, 10.249, 6.251]], "O": [[9.313, 2.689, 9.614], [2.614, 1.156, 4.433], [1.996, 6.981, 7.414], [9.434, 10.027, 0.275], [2.06, 5.78, 1.553], [5.183, 1.885, 3.826], [8.002, 4.87, 8.963], [3.682, 1.707, 6.841], [9.98, 10.598, 5.031], [5.553, 3.561, 5.899], [3.99, 9.365, 7.35], [5.216, 4.754, 3.026], [1.954, 8.92, 5.198], [1.147, 1.038, 10.005], [4.226, 6.912, 4.04], [4.573, 9.575, 4.777], [1.511, 0.173, 7.361], [5.591, 2.509, 0.763], [10.062, 5.934, 1.335], [10.171, 5.033, 3.904], [2.498, 3.645, 3.835], [2.835, 4.321, 6.297], [9.33, 0.02, 8.037], [6.736, 1.964, 8.582], [3.944, 1.8, 9.478], [10.214, 5.31, 6.537], [2.644, 3.317, 1.207], [2.372, 4.054, 9.337], [1.743, 6.017, 4.405], [4.792, 7.176, 1.353], [8.034, 1.556, 0.981], [10.577, 5.225, 9.48], [0.154, 2.404, 4.618], [3.02, 0.769, 1.645], [9.419, 7.508, 8.854], [8.694, 2.464, 6.743], [1.141, 8.7, 9.892], [7.62, 5.752, 3.455], [7.459, 5.243, 6.132]]}}, "structure_relaxed_by_dft": {"cubic_cell_side_angstrom": 10.607, "positions_angstrom": {"Hf": [[5.823, 5.898, 4.829], [2.74, 8.528, 8.708], [1.717, 9.938, 0.902], [5.559, 8.167, 10.119], [8.958, 4.278, 2.518], [9.998, 1.413, 0.391], [3.826, 2.815, 5.134], [6.489, 5.748, 7.828], [10.254, 1.286, 6.604], [7.372, 0.127, 8.186], [6.508, 6.19, 1.869], [7.404, 3.075, 10.178], [2.101, 1.864, 8.382], [0.999, 4.478, 0.457], [5.733, 8.521, 6.519], [4.75, 0.414, 0.479], [9.404, 1.302, 3.468], [7.624, 9.792, 1.186], [1.813, 2.061, 2.667], [3.429, 5.493, 7.979], [2.953, 10.405, 5.885], [8.441, 9.099, 4.849], [8.833, 6.263, 10.263], [0.571, 6.778, 2.973], [4.087, 3.533, 10.426], [0.901, 4.218, 5.412], [5.994, 0.117, 3.923]], "Mg": [[10.043, 9.251, 9.231], [0.18, 6.483, 7.934], [2.927, 7.287, 0.715], [4.085, 8.564, 2.955], [3.268, 5.362, 3.116], [0.708, 9.504, 3.815], [7.493, 3.291, 5.545], [8.936, 6.155, 5.064], [9.661, 3.885, 8.011], [6.165, 3.063, 2.605], [5.191, 2.66, 7.729], [2.815, 7.176, 5.507]], "N": [[0.372, 0.499, 2.279], [9.899, 7.887, 4.107], [7.434, 7.671, 0.684], [0.778, 2.861, 7.262], [6.431, 10.137, 10.034], [7.991, 2.826, 3.585], [4.813, 6.375, 6.622], [6.508, 7.755, 8.32], [5.57, 9.986, 2.085], [7.985, 10.296, 3.273], [3.764, 6.965, 9.431], [5.158, 4.435, 8.873], [1.888, 8.431, 2.274], [6.905, 7.703, 5.017], [10.556, 3.088, 1.669], [7.511, 4.692, 0.938], [3.631, 9.454, 10.413], [6.931, 10.243, 6.248]], "O": [[9.311, 2.707, 9.629], [2.608, 1.16, 4.441], [1.993, 6.974, 7.423], [9.469, 10.001, 0.303], [2.058, 5.777, 1.55], [5.154, 1.895, 3.81], [7.994, 4.862, 8.954], [3.69, 1.687, 6.85], [9.97, 10.594, 5.031], [5.555, 3.534, 5.909], [3.988, 9.352, 7.342], [5.216, 4.771, 3.025], [1.943, 8.924, 5.211], [1.139, 1.052, 10.004], [4.227, 6.928, 4.043], [4.577, 9.598, 4.785], [1.503, 0.18, 7.366], [5.594, 2.525, 0.763], [10.066, 5.923, 1.33], [10.174, 5.029, 3.908], [2.495, 3.648, 3.835], [2.84, 4.316, 6.298], [9.345, 0.022, 8.057], [6.736, 1.954, 8.588], [3.941, 1.814, 9.489], [10.202, 5.311, 6.529], [2.634, 3.324, 1.21], [2.383, 4.063, 9.334], [1.748, 6.015, 4.408], [4.792, 7.165, 1.334], [8.027, 1.522, 0.964], [10.574, 5.222, 9.474], [0.156, 2.399, 4.632], [3.023, 0.769, 1.64], [9.406, 7.507, 8.831], [8.697, 2.45, 6.751], [1.142, 8.683, 9.906], [7.643, 5.755, 3.448], [7.453, 5.246, 6.122]]}}, "run_times": ["melt and quench on the learned potential PET-MAD-S 1.6 (with VASP's single points, to correct its pressure), 6 runs (96 to 99 atoms): 3,506 to 8,001 s each on 4 vCPUs (AMD EPYC, Intel Xeon).", "r²SCAN+rVV10 relaxation in VASP, 6 runs (96 to 99 atoms): 360 to 740 s each on 16 vCPUs (AMD EPYC, Intel Xeon).", "r²SCAN response to a field in VASP, 4 runs (96 to 99 atoms): 803 to 1,455 s each on 16 vCPUs (AMD EPYC, Intel Xeon).", "r²SCAN+rVV10 force constants in VASP, 4 runs (96 to 99 atoms): 467 to 797 s each on 16 vCPUs (AMD EPYC, Intel Xeon).", "r²SCAN+rVV10 elastic constants in VASP, 6 runs (96 to 99 atoms): 842 to 3,415 s each on 16 vCPUs (AMD EPYC, Intel Xeon).", "HSE06 levels in VASP, 4 runs (96 to 99 atoms): 194 to 282 s each on 16 vCPUs (AMD EPYC, Intel Xeon).", "r²SCAN optical spectrum in VASP, 4 runs (96 to 99 atoms): 539 to 571 s each on 16 vCPUs (AMD EPYC, Intel Xeon)."]}